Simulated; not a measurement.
{"formula": "LaPtCuSn2", "space_group": "I-4m2", "property": "Bader charges", "method": {"name": "r²SCAN, with Bader's analysis of the density", "program": "our DFT code", "known_error": "In our tests on over 100 crystals, our DFT code's and VASP's mean charges of an element differed by 0.01 e in the median, and by about 0.3 e at most, in perchlorates, where our DFT code's match a calculation with all the electrons."}, "notes": ["A Bader charge is not an oxidation state: in a salt it's usually smaller, and in an alloy it also counts how the atoms share the space.", "Our own script averages the atoms' charges, and gives any maximum of the density on a bond between two like atoms of a non-metal or metalloid to those atoms.", "Electrons between the atoms, as in an electride, count as an atom's unless the density has a maximum there.", "The values leave out spin–orbit coupling."], "caution": "The crystal's structure or ground state is in some doubt; see the notes after the results.", "structure": {"cell": {"a": 4.565, "c": 10.826}, "sites": [["La", "2a", 0, 0, 0], ["Pt", "2c", 0, 0.5, 0.25], ["Cu", "2d", 0, 0.5, 0.75], ["Sn", "4e", 0, 0, 0.3693]], "relaxed_in": "r²SCAN", "starting_structure": "a guess, made by putting other elements into a structure that a learned potential had relaxed, and scaling its cell"}, "values": {"mean_charges_e": {"La": 1.58, "Pt": -1.26, "Cu": -0.21, "Sn": -0.05}, "mean_basin_volumes_Å3": {"La": 23.8, "Pt": 25.4, "Cu": 16.5, "Sn": 23.5}}, "ground_state": {"method": "r²SCAN", "program": "our DFT code", "energy_above_hull_meV_per_atom": 91, "magnetic_order": "none"}, "notes_on_the_results": {"notes": ["The remaining notes are on the crystal's structure and ground state.", "Another structure of this formula, one from OQMD in space group P2_1/m, lies 90 meV per atom below the crystal."]}, "run_times": {"this_property": ["Our DFT code, r²SCAN single point with Bader charges (5 atoms, 864 k-points): 60 s on 4 vCPUs (Intel Xeon)."]}}